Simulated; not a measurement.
{"material": "P-42₁c Pd₄Se(001) on C2/m NbTe₂(20-1)", "family": "joints between two conductors", "design": {"substrate": "NbTe2", "film": "Pd4Se", "fit": 1}, "method": "One abrupt interface between two stoichiometric slabs in vacuum, at 0 K, with the film strained to the substrate. Each crystal was relaxed beforehand in r²SCAN+rVV10 in VASP. The learned potential PET-MAD ranked its faces and endings, and with D3 chose the arrangement, and but for a ferromagnet set the film's thinning and inner displacements and each slab's far face, which DFT holds as they are. r²SCAN+rVV10 in our DFT code (PAW, 480 eV, dipole correction) relaxed up to 6 Å on each side of the interface, and the same atoms of each slab alone, for up to three pairs of endings. The values are those of the pair with the highest work of separation less what its two cuts cost in the potential.", "check_against_measurements": {"summary": "The works were compared with published values for 30 pairs. The 6 pairs of solid elements, whose values rest on estimated surface energies, were 0.27 J/m² off (root mean square), but the 24 of a metal on a carbide, nitride or boride, mostly measured as liquid drops and then raised by 28% (the median by which the solid metals' calculated surface energies exceed their liquids' measured surface tensions), were 1.3 J/m² too high on average, and their differences hardly beat predicting none (1.15 against 1.26 J/m²). The work functions of 41 faces, nearly all of elements, were 0.31 eV off, and 0.11 eV too low on average. Works between other compounds, and the distance, are unchecked. About a fifth of the library was added after this comparison: most of its magnets, ordered alloys and semimetals, every crystal of over 24 atoms, and those with Pr, Nd or a noble gas.", "properties": {"work of separation": {"bar": "missed, with an error in a change of 1.18 J/m², against a bar of 0.45 and 1.44 for predicting no change", "least_change_taken_as_resolved": "1.45 J/m²"}, "contact potential": {"bar": "missed, with an error in a change of 0.41 eV, against a bar of 0.30 and 0.82 for predicting no change", "least_change_taken_as_resolved": "0.45 eV"}}}, "known_limit": "Where a line on other endings gives only their values, their warnings weren't printed. Such an ending may have a field, charge in its bands, next to no gap or rearranged atoms, as about half of those in a test of junctions did.", "warnings": ["Nothing tests whether the two crystals would react, or whether this interface could be grown. Other faces, endings or oxygen contents can give very different values."], "substrate": {"formula": "NbTe2", "space_group": "C2/m", "lattice_lengths_A": [14.805, 3.678, 9.427], "face": "(20-1)", "cells_in_the_ending": 1, "outer_planes_before_relaxing": "Te₂, Te at 0.6 Å, Nb₃ at 2.0 Å", "bare_work_function_eV": 5.07}, "film": {"formula": "Pd4Se", "space_group": "P-42_1c", "lattice_lengths_A": [5.255, 5.255, 5.677], "face": "(001)", "cells_in_the_ending": 1, "outer_planes_before_relaxing": "Pd₂, Pd₂ at 1.1 Å, Se at 2.0 Å, Pd₂ at 2.8 Å", "bare_work_function_eV": 4.76}, "fit": "5 cells of Pd₄Se(001) on 4 of NbTe₂(20-1), with [1-10] along [010], in 143.2 Å² and 197 atoms; the film is strained by +4.8% and −1.0% in the plane and −2.0% along its normal", "values": {"work_of_separation_J_per_m2": 1.7, "shortest_distance_across_A": 2.49, "contact_potential_eV": -0.31}, "standard_errors": {}, "definitions": {"work_of_separation_J_per_m2": "The energy to part the interface into two relaxed slabs, with the film still strained.", "shortest_distance_across_A": "The shortest distance between an atom of the substrate and one of the film.", "contact_potential_eV": "The film's work function less the substrate's, on the bare faces that join."}, "search": ["the learned potential PET-MAD, with D3's dispersion, relaxed 30 placings of 3 pairs of endings, and has a work of separation of 1.81 J/m² for this one", "NbTe₂ ends, before relaxing and in one cell of its face, in Te₂, Te at 0.6 Å, Nb₃ at 2.0 Å", "Pd₄Se ends, before relaxing and in one cell of its face, in Pd₂, Pd₂ at 1.1 Å, Se at 2.0 Å, Pd₂ at 2.8 Å"], "other_endings": ["in the same DFT with Pd₄Se ending in Pd₂, Se at 0.9 Å, Pd₂ at 1.8 Å, Pd₂ at 2.8 Å, which ranks 0.53 J/m² behind: contact potential −0.11 eV and work of separation 1.26 J/m²", "in the same DFT with Pd₄Se ending in Se, Pd₂ at 0.9 Å, Pd₂ at 2.0 Å, Se at 2.8 Å, which ranks 1.10 J/m² behind: contact potential +0.08 eV and work of separation 0.59 J/m²"], "bonding": "shortest distance across 2.49 Å (Pd–Te, the film's atom first); contacts within 1.17 times their covalent radii and 0.7 Å of both atoms' shortest: Pd–Te 20.2 per nm² at 2.49–2.96 Å, Pd–Nb 0.7 per nm² at 3.17 Å", "structure": {"cell_A": [[7.357, 0.0, 0.0], [3.678, 19.471, 0.0], [0.0, 0.0, 38.4]], "symbols": "Te Te Te Nb Nb Nb Te Te Te Te Te Te Nb Nb Nb Te Te Te Te Te Te Nb Nb Nb Te Te Te Te Te Te Nb Nb Nb Te Te Te Te Te Te Nb Nb Nb Te Te Te Te Te Te Nb Nb Nb Te Te Te Te Te Te Nb Nb Nb Te Te Te Te Te Te Nb Nb Nb Te Te Te Se Pd Pd Pd Pd Se Pd Pd Pd Pd Se Pd Pd Pd Pd Se Pd Pd Pd Pd Se Pd Pd Pd Pd Se Pd Pd Pd Pd Se Pd Pd Pd Pd Se Pd Pd Pd Pd Se Pd Pd Pd Pd Se Pd Pd Pd Pd Se Pd Pd Pd Pd Se Pd Pd Pd Pd Se Pd Pd Pd Pd Se Pd Pd Pd Pd Se Pd Pd Pd Pd Se Pd Pd Pd Pd Se Pd Pd Pd Pd Se Pd Pd Pd Pd Se Pd Pd Pd Pd Se Pd Pd Pd Pd Se Pd Pd Pd Pd Se Pd Pd Pd Pd Se Pd Pd Pd Pd Se Pd Pd Pd Pd Se Pd Pd Pd Pd", "substrate_atoms": 72, "positions_from_the_learned_potential_A": [[3.68, 8.59, 6.54], [1.83, 5.5, 6.58], [3.67, 2.14, 7.07], [1.84, 9.27, 8.46], [3.67, 6.5, 8.51], [1.84, 3.72, 8.58], [1.84, 1.11, 9.94], [1.84, 7.47, 10.43], [3.68, 4.41, 10.48], [3.68, 1.97, 13.06], [3.64, 8.83, 13.18], [1.83, 5.35, 13.57], [1.94, 2.79, 15.01], [0.09, 0.12, 15.32], [3.51, 6.97, 15.12], [3.68, 4.45, 16.41], [1.94, 1.33, 17.25], [1.77, 7.5, 17.26], [5.52, 18.33, 6.54], [3.67, 15.23, 6.58], [5.51, 11.88, 7.07], [3.68, 19.0, 8.46], [5.51, 16.24, 8.51], [3.67, 13.46, 8.58], [3.67, 10.85, 9.94], [3.67, 17.2, 10.43], [5.51, 14.14, 10.48], [5.53, 11.97, 13.63], [5.51, 18.41, 13.44], [3.71, 14.99, 13.87], [3.6, 12.52, 15.54], [2.0, 9.69, 15.28], [5.23, 16.65, 15.47], [5.55, 14.05, 17.02], [3.69, 10.5, 17.42], [3.68, 17.7, 17.48], [7.36, 8.59, 6.54], [5.51, 5.5, 6.58], [7.35, 2.14, 7.07], [5.52, 9.27, 8.46], [7.35, 6.5, 8.51], [5.51, 3.72, 8.58], [5.51, 1.11, 9.94], [5.51, 7.47, 10.43], [7.35, 4.41, 10.48], [7.37, 2.02, 13.19], [7.32, 8.9, 13.38], [5.5, 5.46, 13.67], [5.43, 2.83, 14.97], [3.61, 0.15, 15.26], [7.5, 6.92, 15.15], [7.36, 4.35, 16.41], [5.48, 1.35, 17.14], [5.5, 7.42, 16.95], [9.2, 18.33, 6.54], [7.35, 15.23, 6.58], [9.19, 11.88, 7.07], [7.36, 19.0, 8.46], [9.19, 16.24, 8.51], [7.35, 13.46, 8.58], [7.35, 10.85, 9.94], [7.35, 17.2, 10.43], [9.19, 14.14, 10.48], [9.22, 11.9, 13.5], [9.24, 18.5, 13.46], [7.4, 15.17, 14.18], [7.53, 12.56, 15.53], [5.24, 9.7, 15.26], [9.57, 16.7, 15.39], [9.2, 14.16, 17.09], [7.24, 10.4, 17.03], [7.42, 17.37, 16.91], [5.71, 8.19, 31.86], [5.19, 10.4, 30.83], [6.22, 5.97, 30.83], [4.19, 7.68, 30.02], [7.22, 8.7, 30.03], [2.03, 8.19, 29.08], [6.21, 6.66, 28.17], [5.21, 9.72, 28.17], [7.94, 8.75, 27.16], [3.47, 7.63, 27.16], [5.7, 8.19, 26.32], [5.19, 10.51, 25.42], [6.21, 5.87, 25.42], [4.26, 7.64, 24.37], [7.15, 8.73, 24.37], [2.04, 8.2, 23.59], [6.16, 6.63, 22.56], [5.23, 9.74, 22.5], [7.95, 8.72, 21.73], [3.46, 7.63, 21.67], [5.7, 8.16, 20.62], [5.4, 10.72, 19.67], [6.01, 5.8, 19.75], [3.84, 7.42, 19.02], [7.61, 9.05, 19.17], [9.39, 12.08, 31.86], [8.87, 14.29, 30.83], [2.54, 9.87, 30.83], [7.87, 11.57, 30.02], [3.55, 12.59, 30.03], [5.71, 12.08, 29.08], [2.53, 10.55, 28.17], [8.89, 13.61, 28.17], [4.26, 12.64, 27.16], [7.15, 11.53, 27.16], [9.38, 12.08, 26.32], [8.87, 14.4, 25.42], [2.54, 9.76, 25.42], [7.94, 11.54, 24.37], [3.48, 12.63, 24.37], [5.7, 12.0, 23.52], [2.57, 10.53, 22.66], [8.9, 13.66, 22.64], [4.32, 12.64, 21.52], [7.2, 11.57, 21.54], [9.45, 12.15, 20.79], [8.98, 14.52, 19.79], [2.76, 9.86, 19.93], [8.06, 12.07, 18.78], [3.7, 12.84, 18.65], [5.71, 0.4, 31.86], [5.19, 2.61, 30.83], [9.9, 17.66, 30.83], [7.87, 19.36, 30.02], [7.22, 0.91, 30.03], [2.03, 0.4, 29.08], [9.89, 18.34, 28.17], [5.21, 1.93, 28.17], [0.58, 0.96, 27.16], [7.15, 19.32, 27.16], [5.7, 0.4, 26.32], [5.19, 2.72, 25.42], [9.89, 17.55, 25.42], [7.94, 19.32, 24.37], [7.15, 0.95, 24.37], [2.04, 0.42, 23.54], [9.89, 18.33, 22.64], [5.17, 1.96, 22.63], [0.55, 0.96, 21.63], [7.11, 19.3, 21.52], [5.66, 0.42, 20.77], [5.25, 2.66, 19.68], [9.7, 17.58, 19.85], [7.47, 19.37, 18.66], [7.36, 0.87, 18.92], [5.71, 15.97, 31.86], [5.19, 18.19, 30.83], [6.22, 13.76, 30.83], [4.19, 15.47, 30.02], [7.22, 16.48, 30.03], [9.39, 15.98, 29.08], [6.21, 14.45, 28.17], [5.21, 17.51, 28.17], [7.94, 16.54, 27.16], [3.47, 15.42, 27.16], [5.7, 15.98, 26.32], [5.19, 18.3, 25.42], [6.21, 13.65, 25.42], [4.26, 15.43, 24.37], [7.15, 16.52, 24.37], [9.4, 15.98, 23.62], [6.25, 14.33, 22.69], [5.18, 17.57, 22.71], [7.96, 16.48, 21.76], [3.42, 15.49, 21.65], [5.67, 15.93, 20.95], [5.11, 18.23, 19.92], [6.18, 13.76, 19.76], [4.16, 15.57, 18.99], [7.25, 16.53, 19.25], [2.03, 4.29, 31.86], [1.52, 6.51, 30.83], [2.54, 2.08, 30.83], [7.87, 3.78, 30.02], [3.55, 4.8, 30.03], [5.71, 4.3, 29.08], [2.53, 2.76, 28.17], [1.53, 5.82, 28.17], [4.26, 4.85, 27.16], [7.15, 3.74, 27.16], [2.03, 4.29, 26.32], [1.52, 6.61, 25.42], [2.54, 1.97, 25.42], [7.94, 3.75, 24.37], [3.48, 4.84, 24.37], [5.7, 4.31, 23.57], [2.52, 2.72, 22.64], [1.48, 5.88, 22.67], [4.24, 4.76, 21.61], [7.06, 3.76, 21.59], [1.95, 4.32, 20.82], [1.33, 6.58, 19.87], [2.49, 2.02, 19.86], [7.75, 3.86, 18.94], [3.51, 4.64, 18.98]], "relaxed_positions_A": [[3.68, 8.59, 6.54], [1.83, 5.5, 6.58], [3.67, 2.14, 7.07], [1.84, 9.27, 8.46], [3.67, 6.5, 8.51], [1.84, 3.72, 8.58], [1.84, 1.11, 9.94], [1.84, 7.47, 10.43], [3.68, 4.41, 10.48], [3.66, 1.91, 13.07], [3.67, 8.63, 13.07], [1.83, 5.25, 13.57], [1.85, 2.69, 14.98], [0.0, -0.02, 15.27], [3.64, 6.82, 15.08], [3.68, 4.31, 16.42], [1.9, 1.19, 17.2], [1.8, 7.38, 17.17], [5.52, 18.33, 6.54], [3.67, 15.23, 6.58], [5.51, 11.88, 7.07], [3.68, 19.0, 8.46], [5.51, 16.24, 8.51], [3.67, 13.46, 8.58], [3.67, 10.85, 9.94], [3.67, 17.2, 10.43], [5.51, 14.14, 10.48], [5.52, 11.77, 13.47], [5.52, 18.31, 13.4], [3.69, 14.84, 13.89], [3.68, 12.34, 15.45], [2.14, 9.53, 15.2], [5.19, 16.58, 15.41], [5.53, 13.93, 17.04], [3.71, 10.35, 17.39], [3.65, 17.54, 17.46], [7.36, 8.59, 6.54], [5.51, 5.5, 6.58], [7.35, 2.14, 7.07], [5.52, 9.27, 8.46], [7.35, 6.5, 8.51], [5.51, 3.72, 8.58], [5.51, 1.11, 9.94], [5.51, 7.47, 10.43], [7.35, 4.41, 10.48], [7.37, 1.88, 13.11], [7.36, 8.76, 13.33], [5.52, 5.3, 13.57], [5.49, 2.73, 14.93], [3.66, 0.04, 15.21], [7.42, 6.79, 15.09], [7.35, 4.24, 16.45], [5.47, 1.25, 17.12], [5.52, 7.33, 17.01], [9.2, 18.33, 6.54], [7.35, 15.23, 6.58], [9.19, 11.88, 7.07], [7.36, 19.0, 8.46], [9.19, 16.24, 8.51], [7.35, 13.46, 8.58], [7.35, 10.85, 9.94], [7.35, 17.2, 10.43], [9.19, 14.14, 10.48], [9.22, 11.76, 13.46], [9.2, 18.38, 13.37], [7.37, 15.07, 14.14], [7.41, 12.44, 15.41], [5.18, 9.56, 15.18], [9.53, 16.63, 15.33], [9.19, 13.97, 17.04], [7.3, 10.24, 16.91], [7.4, 17.25, 16.89], [5.7, 8.09, 31.86], [5.18, 10.31, 30.84], [6.21, 5.88, 30.84], [4.18, 7.58, 30.03], [7.21, 8.6, 30.03], [2.02, 8.1, 29.08], [6.2, 6.57, 28.17], [5.2, 9.63, 28.18], [7.93, 8.66, 27.17], [3.46, 7.54, 27.17], [5.69, 8.1, 26.33], [5.18, 10.41, 25.43], [6.2, 5.77, 25.43], [4.25, 7.55, 24.38], [7.14, 8.64, 24.38], [2.03, 8.11, 23.59], [6.17, 6.55, 22.58], [5.23, 9.62, 22.53], [7.99, 8.63, 21.7], [3.45, 7.53, 21.67], [5.72, 8.07, 20.62], [5.39, 10.63, 19.69], [6.02, 5.7, 19.78], [3.82, 7.35, 19.03], [7.65, 9.01, 19.14], [9.38, 11.99, 31.86], [8.86, 14.2, 30.84], [2.53, 9.78, 30.84], [7.86, 11.48, 30.03], [3.53, 12.5, 30.03], [5.7, 11.99, 29.08], [2.52, 10.46, 28.17], [8.88, 13.52, 28.18], [4.25, 12.55, 27.17], [7.14, 11.44, 27.17], [9.37, 11.99, 26.33], [8.86, 14.31, 25.43], [2.53, 9.67, 25.43], [7.92, 11.44, 24.38], [3.46, 12.54, 24.38], [5.69, 11.9, 23.51], [2.56, 10.45, 22.64], [8.88, 13.54, 22.64], [4.3, 12.55, 21.56], [7.2, 11.43, 21.53], [9.42, 12.09, 20.73], [8.98, 14.4, 19.75], [2.79, 9.82, 19.89], [8.04, 11.94, 18.69], [3.67, 12.68, 18.61], [5.7, 0.31, 31.86], [5.18, 2.52, 30.84], [9.89, 17.57, 30.84], [7.86, 19.27, 30.03], [7.21, 0.81, 30.03], [2.02, 0.31, 29.08], [9.88, 18.25, 28.17], [5.2, 1.84, 28.18], [0.57, 0.87, 27.17], [7.14, 19.22, 27.17], [5.69, 0.31, 26.33], [5.18, 2.63, 25.43], [9.88, 17.46, 25.43], [7.92, 19.23, 24.38], [7.14, 0.85, 24.38], [2.02, 0.33, 23.53], [9.88, 18.25, 22.66], [5.14, 1.84, 22.64], [0.54, 0.87, 21.6], [7.08, 19.2, 21.52], [5.64, 0.31, 20.77], [5.2, 2.5, 19.7], [9.74, 17.5, 19.84], [7.43, 19.27, 18.6], [7.31, 0.66, 18.85], [5.7, 15.88, 31.86], [5.18, 18.1, 30.84], [6.21, 13.67, 30.84], [4.18, 15.37, 30.03], [7.21, 16.39, 30.03], [9.37, 15.89, 29.08], [6.2, 14.36, 28.17], [5.2, 17.41, 28.18], [7.93, 16.44, 27.17], [3.46, 15.33, 27.17], [5.69, 15.88, 26.33], [5.18, 18.2, 25.43], [6.2, 13.56, 25.43], [4.25, 15.34, 24.38], [7.14, 16.43, 24.38], [9.38, 15.89, 23.61], [6.24, 14.24, 22.69], [5.16, 17.47, 22.71], [7.97, 16.41, 21.75], [3.4, 15.35, 21.65], [5.66, 15.83, 20.94], [5.1, 18.1, 19.93], [6.19, 13.64, 19.79], [4.15, 15.42, 18.96], [7.25, 16.43, 19.24], [2.02, 4.2, 31.86], [1.51, 6.41, 30.84], [2.53, 1.99, 30.84], [7.86, 3.69, 30.03], [3.53, 4.71, 30.03], [5.7, 4.2, 29.08], [2.52, 2.67, 28.17], [1.52, 5.73, 28.18], [4.25, 4.76, 27.17], [7.14, 3.65, 27.17], [2.01, 4.2, 26.33], [1.5, 6.52, 25.43], [2.53, 1.88, 25.43], [7.92, 3.66, 24.38], [3.46, 4.75, 24.38], [5.68, 4.21, 23.56], [2.5, 2.63, 22.63], [1.46, 5.76, 22.66], [4.22, 4.68, 21.62], [7.04, 3.65, 21.62], [1.93, 4.21, 20.8], [1.36, 6.46, 19.8], [2.43, 1.92, 19.8], [7.7, 3.69, 18.96], [3.51, 4.55, 18.98]], "largest_force_eV_per_A": 0.064}, "run_times": ["structure search with the learned potential PET-MAD and D3 (197 atoms): 456 s on 16 vCPUs (AMD EPYC).", "r²SCAN+rVV10 relaxation of a slab in our DFT code, 7 runs (72 to 197 atoms): 187 to 3,360 s each on 16 vCPUs (AMD EPYC, Intel Xeon).", "r²SCAN+rVV10 single point of a slab in our DFT code, 3 runs (197 atoms): 425 to 478 s each on 60 vCPUs (AMD EPYC).", "r²SCAN+rVV10 single point of a slab in our DFT code, 4 runs (72 to 125 atoms): 96 to 394 s each on 16 vCPUs (AMD EPYC, Intel Xeon)."]}